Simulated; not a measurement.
{"series": "on α-cristobalite SiO₂(101) with 4.9 single silanols per nm²: first SnCl₄ binds at O–H and loses Cl as HCl; and in this step HY replaces the grafted group's Cl with Y, releasing HCl", "what_changes": "the molecule HY", "about": "These values are gathered from the members' own records, and the series may have further members that aren't given here. A pair of members is compared in the methods that have both. The methods disagree on it if two put it in opposite orders, each by more than any stated margin, and it's otherwise too close to tell if one is within that margin. Signs are counted likewise. A percentage is null where the mean size is within the margin. Agreement between methods doesn't show that they're right.", "quantities": [{"quantity": "the barrier from the lowest earlier minimum on the surface to the saddle, in eV", "methods_and_checks": ["Plane-wave PAW DFT on slabs in VASP 6.6.1, with no zero-point terms. A learned potential proposed the structures, r²SCAN+rVV10 converged them, and any other method is a single point on those. This sort of step missed our check against measurements. Against 4 measured apparent activation energies, of silanes with silica's OH and of water with Al–CH₃, with zero-point terms added, r²SCAN+rVV10 was off by 0.27 eV on average (31% of their mean size), and too low in 2. On the same structures the error was 0.26 eV (30%) in HSE06-D3(BJ), 0.28 eV (33%) in rev-vdW-DF2, 0.48 eV (56%) in RPBE. Of 5 differences over 0.3 eV between those cases, r²SCAN+rVV10 had the right sign in 3, and was off by 0.45 eV (55%) on average. One reference was measured in supercritical CO₂, and one is our slope through two measured rates. No barrier of a metal precursor, or on a nitride, was checked. As a rough test of energies, one molecule's ligand exchanges in r²SCAN+rVV10 released this share of a whole cycle's measured heat, which includes the film's condensation: 72% for Al₂O₃. These checks, and any counts of repeated searches, are from calculations in our DFT code, another code. On our DFT code's structures for 81 cases, VASP's barriers and energies differed from that code's by a mean 0.016 eV in r²SCAN+rVV10 (1.4% of their mean size), by 0.009 eV or less in HSE06-D3(BJ) and RPBE (under 1%), and by 0.031 eV in rev-vdW-DF2 (3%). In the 38 quickest of 64 cases that were repeated whole, r²SCAN+rVV10's values differed by a median 0.013 eV (1%). But three of those searches ended with another path or site, and had values up to fourfold, or 1.5 eV, apart. RPBE has no dispersion term, so can put a state that dispersion binds, as it does a large adsorbed molecule, far too high. The methods' agreement is therefore also counted without it. A value “on a cluster” is a hybrid's on the slab, corrected to the named method on a cluster that is cut from it, and so isn't independent of that hybrid's."], "members": [{"member": "H₂O", "r²SCAN+rVV10": 1.01, "CCSD(T) on a cluster": 1.05, "HSE06-D3(BJ)": 1.01, "rev-vdW-DF2": 0.91, "RPBE": 0.9, "ωB97M-V on a cluster": 1.1}, {"member": "NH₃", "note": "Its own record lists a doubt.", "r²SCAN+rVV10": 1.4, "CCSD(T) on a cluster": 1.48, "HSE06-D3(BJ)": 1.4, "rev-vdW-DF2": 1.29, "RPBE": 1.34, "ωB97M-V on a cluster": 1.5}], "agreement": {"margin": 0.03, "all methods but CCSD(T) on a cluster and RPBE and ωB97M-V on a cluster": {"on_each_member's_sign": {"agree": 2, "disagree": 0}, "on_each_pair's_order": {"agree": 1, "disagree": 0}}, "all methods": {"on_each_member's_sign": {"agree": 2, "disagree": 0}, "on_each_pair's_order": {"agree": 1, "disagree": 0}}, "HSE06-D3(BJ) against r²SCAN+rVV10": {"on_each_member's_sign": {"agree": 2, "disagree": 0}, "on_each_pair's_order": {"agree": 1, "disagree": 0}, "mean_difference": 0.0, "mean_absolute_difference_as_percent_of_the_mean_size": 0.0, "mean_absolute_difference_in_changes_between_members_as_percent_of_their_mean_size": 0.0}, "rev-vdW-DF2 against r²SCAN+rVV10": {"on_each_member's_sign": {"agree": 2, "disagree": 0}, "on_each_pair's_order": {"agree": 1, "disagree": 0}, "mean_difference": -0.105, "mean_absolute_difference_as_percent_of_the_mean_size": 8.7, "mean_absolute_difference_in_changes_between_members_as_percent_of_their_mean_size": 2.6}, "CCSD(T) on a cluster against r²SCAN+rVV10": {"on_each_member's_sign": {"agree": 2, "disagree": 0}, "on_each_pair's_order": {"agree": 1, "disagree": 0}, "mean_difference": 0.06, "mean_absolute_difference_as_percent_of_the_mean_size": 5.0, "mean_absolute_difference_in_changes_between_members_as_percent_of_their_mean_size": 10.3}, "RPBE against r²SCAN+rVV10": {"on_each_member's_sign": {"agree": 2, "disagree": 0}, "on_each_pair's_order": {"agree": 1, "disagree": 0}, "mean_difference": -0.085, "mean_absolute_difference_as_percent_of_the_mean_size": 7.1, "mean_absolute_difference_in_changes_between_members_as_percent_of_their_mean_size": 12.8}, "ωB97M-V on a cluster against r²SCAN+rVV10": {"on_each_member's_sign": {"agree": 2, "disagree": 0}, "on_each_pair's_order": {"agree": 1, "disagree": 0}, "mean_difference": 0.095, "mean_absolute_difference_as_percent_of_the_mean_size": 7.9, "mean_absolute_difference_in_changes_between_members_as_percent_of_their_mean_size": 2.6}}}, {"quantity": "the largest rise on the whole way from the reactants to the products, any desorption included, in eV", "methods_and_checks": ["Plane-wave PAW DFT on slabs in VASP 6.6.1, with no zero-point terms. A learned potential proposed the structures, r²SCAN+rVV10 converged them, and any other method is a single point on those. This sort of step missed our check against measurements. Against 4 measured apparent activation energies, of silanes with silica's OH and of water with Al–CH₃, with zero-point terms added, r²SCAN+rVV10 was off by 0.27 eV on average (31% of their mean size), and too low in 2. On the same structures the error was 0.26 eV (30%) in HSE06-D3(BJ), 0.28 eV (33%) in rev-vdW-DF2, 0.48 eV (56%) in RPBE. Of 5 differences over 0.3 eV between those cases, r²SCAN+rVV10 had the right sign in 3, and was off by 0.45 eV (55%) on average. One reference was measured in supercritical CO₂, and one is our slope through two measured rates. No barrier of a metal precursor, or on a nitride, was checked. As a rough test of energies, one molecule's ligand exchanges in r²SCAN+rVV10 released this share of a whole cycle's measured heat, which includes the film's condensation: 72% for Al₂O₃. These checks, and any counts of repeated searches, are from calculations in our DFT code, another code. On our DFT code's structures for 81 cases, VASP's barriers and energies differed from that code's by a mean 0.016 eV in r²SCAN+rVV10 (1.4% of their mean size), by 0.009 eV or less in HSE06-D3(BJ) and RPBE (under 1%), and by 0.031 eV in rev-vdW-DF2 (3%). In the 38 quickest of 64 cases that were repeated whole, r²SCAN+rVV10's values differed by a median 0.013 eV (1%). But three of those searches ended with another path or site, and had values up to fourfold, or 1.5 eV, apart. RPBE has no dispersion term, so can put a state that dispersion binds, as it does a large adsorbed molecule, far too high. The methods' agreement is therefore also counted without it. A value “on a cluster” is a hybrid's on the slab, corrected to the named method on a cluster that is cut from it, and so isn't independent of that hybrid's."], "members": [{"member": "H₂O", "r²SCAN+rVV10": 1.47, "CCSD(T) on a cluster": 1.31, "HSE06-D3(BJ)": 1.4, "rev-vdW-DF2": 1.3, "RPBE": 0.9, "ωB97M-V on a cluster": 1.42}, {"member": "NH₃", "note": "Its own record lists a doubt.", "r²SCAN+rVV10": 1.9, "CCSD(T) on a cluster": 1.75, "HSE06-D3(BJ)": 1.82, "rev-vdW-DF2": 1.73, "RPBE": 1.34, "ωB97M-V on a cluster": 1.84}], "agreement": {"margin": 0.03, "all methods but CCSD(T) on a cluster and RPBE and ωB97M-V on a cluster": {"on_each_member's_sign": {"agree": 2, "disagree": 0}, "on_each_pair's_order": {"agree": 1, "disagree": 0}}, "all methods": {"on_each_member's_sign": {"agree": 2, "disagree": 0}, "on_each_pair's_order": {"agree": 1, "disagree": 0}}, "HSE06-D3(BJ) against r²SCAN+rVV10": {"on_each_member's_sign": {"agree": 2, "disagree": 0}, "on_each_pair's_order": {"agree": 1, "disagree": 0}, "mean_difference": -0.075, "mean_absolute_difference_as_percent_of_the_mean_size": 4.5, "mean_absolute_difference_in_changes_between_members_as_percent_of_their_mean_size": 2.3}, "rev-vdW-DF2 against r²SCAN+rVV10": {"on_each_member's_sign": {"agree": 2, "disagree": 0}, "on_each_pair's_order": {"agree": 1, "disagree": 0}, "mean_difference": -0.17, "mean_absolute_difference_as_percent_of_the_mean_size": 10.1, "mean_absolute_difference_in_changes_between_members_as_percent_of_their_mean_size": 0.0}, "CCSD(T) on a cluster against r²SCAN+rVV10": {"on_each_member's_sign": {"agree": 2, "disagree": 0}, "on_each_pair's_order": {"agree": 1, "disagree": 0}, "mean_difference": -0.155, "mean_absolute_difference_as_percent_of_the_mean_size": 9.2, "mean_absolute_difference_in_changes_between_members_as_percent_of_their_mean_size": 2.3}, "RPBE against r²SCAN+rVV10": {"on_each_member's_sign": {"agree": 2, "disagree": 0}, "on_each_pair's_order": {"agree": 1, "disagree": 0}, "mean_difference": -0.565, "mean_absolute_difference_as_percent_of_the_mean_size": 33.5, "mean_absolute_difference_in_changes_between_members_as_percent_of_their_mean_size": 2.3}, "ωB97M-V on a cluster against r²SCAN+rVV10": {"on_each_member's_sign": {"agree": 2, "disagree": 0}, "on_each_pair's_order": {"agree": 1, "disagree": 0}, "mean_difference": -0.055, "mean_absolute_difference_as_percent_of_the_mean_size": 3.3, "mean_absolute_difference_in_changes_between_members_as_percent_of_their_mean_size": 2.3}}}, {"quantity": "the saddle's energy from the gas, in eV", "methods_and_checks": ["Plane-wave PAW DFT on slabs in VASP 6.6.1, with no zero-point terms. A learned potential proposed the structures, r²SCAN+rVV10 converged them, and any other method is a single point on those. This sort of step missed our check against measurements. Against 4 measured apparent activation energies, of silanes with silica's OH and of water with Al–CH₃, with zero-point terms added, r²SCAN+rVV10 was off by 0.27 eV on average (31% of their mean size), and too low in 2. On the same structures the error was 0.26 eV (30%) in HSE06-D3(BJ), 0.28 eV (33%) in rev-vdW-DF2, 0.48 eV (56%) in RPBE. Of 5 differences over 0.3 eV between those cases, r²SCAN+rVV10 had the right sign in 3, and was off by 0.45 eV (55%) on average. One reference was measured in supercritical CO₂, and one is our slope through two measured rates. No barrier of a metal precursor, or on a nitride, was checked. As a rough test of energies, one molecule's ligand exchanges in r²SCAN+rVV10 released this share of a whole cycle's measured heat, which includes the film's condensation: 72% for Al₂O₃. These checks, and any counts of repeated searches, are from calculations in our DFT code, another code. On our DFT code's structures for 81 cases, VASP's barriers and energies differed from that code's by a mean 0.016 eV in r²SCAN+rVV10 (1.4% of their mean size), by 0.009 eV or less in HSE06-D3(BJ) and RPBE (under 1%), and by 0.031 eV in rev-vdW-DF2 (3%). In the 38 quickest of 64 cases that were repeated whole, r²SCAN+rVV10's values differed by a median 0.013 eV (1%). But three of those searches ended with another path or site, and had values up to fourfold, or 1.5 eV, apart. RPBE has no dispersion term, so can put a state that dispersion binds, as it does a large adsorbed molecule, far too high. The methods' agreement is therefore also counted without it. A value “on a cluster” is a hybrid's on the slab, corrected to the named method on a cluster that is cut from it, and so isn't independent of that hybrid's."], "members": [{"member": "H₂O", "r²SCAN+rVV10": -0.07, "CCSD(T) on a cluster": 0.05, "HSE06-D3(BJ)": -0.03, "rev-vdW-DF2": -0.06, "RPBE": 0.25, "ωB97M-V on a cluster": 0.08}, {"member": "NH₃", "note": "Its own record lists a doubt.", "r²SCAN+rVV10": 0.06, "CCSD(T) on a cluster": 0.18, "HSE06-D3(BJ)": 0.04, "rev-vdW-DF2": 0.03, "RPBE": 0.37, "ωB97M-V on a cluster": 0.22}], "agreement": {"margin": 0.03, "all methods but CCSD(T) on a cluster and RPBE and ωB97M-V on a cluster": {"on_each_member's_sign": {"agree": 0, "disagree": 0, "too_close_to_tell": 2}, "on_each_pair's_order": {"agree": 1, "disagree": 0}}, "all methods": {"on_each_member's_sign": {"agree": 0, "disagree": 1, "too_close_to_tell": 1}, "on_each_pair's_order": {"agree": 1, "disagree": 0}}, "HSE06-D3(BJ) against r²SCAN+rVV10": {"on_each_member's_sign": {"agree": 1, "disagree": 0, "too_close_to_tell": 1}, "on_each_pair's_order": {"agree": 1, "disagree": 0}, "mean_difference": 0.01, "mean_absolute_difference_as_percent_of_the_mean_size": 46.2, "mean_absolute_difference_in_changes_between_members_as_percent_of_their_mean_size": 46.2}, "rev-vdW-DF2 against r²SCAN+rVV10": {"on_each_member's_sign": {"agree": 1, "disagree": 0, "too_close_to_tell": 1}, "on_each_pair's_order": {"agree": 1, "disagree": 0}, "mean_difference": -0.01, "mean_absolute_difference_as_percent_of_the_mean_size": 30.8, "mean_absolute_difference_in_changes_between_members_as_percent_of_their_mean_size": 30.8}, "CCSD(T) on a cluster against r²SCAN+rVV10": {"on_each_member's_sign": {"agree": 1, "disagree": 1}, "on_each_pair's_order": {"agree": 1, "disagree": 0}, "mean_difference": 0.12, "mean_absolute_difference_as_percent_of_the_mean_size": 184.6, "mean_absolute_difference_in_changes_between_members_as_percent_of_their_mean_size": 0.0}, "RPBE against r²SCAN+rVV10": {"on_each_member's_sign": {"agree": 1, "disagree": 1}, "on_each_pair's_order": {"agree": 1, "disagree": 0}, "mean_difference": 0.315, "mean_absolute_difference_as_percent_of_the_mean_size": 484.6, "mean_absolute_difference_in_changes_between_members_as_percent_of_their_mean_size": 7.7}, "ωB97M-V on a cluster against r²SCAN+rVV10": {"on_each_member's_sign": {"agree": 1, "disagree": 1}, "on_each_pair's_order": {"agree": 1, "disagree": 0}, "mean_difference": 0.155, "mean_absolute_difference_as_percent_of_the_mean_size": 238.5, "mean_absolute_difference_in_changes_between_members_as_percent_of_their_mean_size": 7.7}}}, {"quantity": "the adsorption energy, in eV", "methods_and_checks": ["Plane-wave PAW DFT on slabs in VASP 6.6.1, with no zero-point terms. A learned potential proposed the structures, r²SCAN+rVV10 converged them, and any other method is a single point on those. This sort of step missed our check against measurements. Against 4 measured apparent activation energies, of silanes with silica's OH and of water with Al–CH₃, with zero-point terms added, r²SCAN+rVV10 was off by 0.27 eV on average (31% of their mean size), and too low in 2. On the same structures the error was 0.26 eV (30%) in HSE06-D3(BJ), 0.28 eV (33%) in rev-vdW-DF2, 0.48 eV (56%) in RPBE. Of 5 differences over 0.3 eV between those cases, r²SCAN+rVV10 had the right sign in 3, and was off by 0.45 eV (55%) on average. One reference was measured in supercritical CO₂, and one is our slope through two measured rates. No barrier of a metal precursor, or on a nitride, was checked. As a rough test of energies, one molecule's ligand exchanges in r²SCAN+rVV10 released this share of a whole cycle's measured heat, which includes the film's condensation: 72% for Al₂O₃. These checks, and any counts of repeated searches, are from calculations in our DFT code, another code. On our DFT code's structures for 81 cases, VASP's barriers and energies differed from that code's by a mean 0.016 eV in r²SCAN+rVV10 (1.4% of their mean size), by 0.009 eV or less in HSE06-D3(BJ) and RPBE (under 1%), and by 0.031 eV in rev-vdW-DF2 (3%). In the 38 quickest of 64 cases that were repeated whole, r²SCAN+rVV10's values differed by a median 0.013 eV (1%). But three of those searches ended with another path or site, and had values up to fourfold, or 1.5 eV, apart. RPBE has no dispersion term, so can put a state that dispersion binds, as it does a large adsorbed molecule, far too high. The methods' agreement is therefore also counted without it. A value “on a cluster” is a hybrid's on the slab, corrected to the named method on a cluster that is cut from it, and so isn't independent of that hybrid's."], "members": [{"member": "H₂O", "r²SCAN+rVV10": -1.09, "CCSD(T) on a cluster": -1.0, "HSE06-D3(BJ)": -1.03, "rev-vdW-DF2": -0.97, "RPBE": -0.65, "ωB97M-V on a cluster": -1.02}, {"member": "NH₃", "note": "Its own record lists a doubt.", "r²SCAN+rVV10": -1.34, "CCSD(T) on a cluster": -1.3, "HSE06-D3(BJ)": -1.36, "rev-vdW-DF2": -1.27, "RPBE": -0.97, "ωB97M-V on a cluster": -1.29}], "agreement": {"margin": 0.03, "all methods but CCSD(T) on a cluster and RPBE and ωB97M-V on a cluster": {"on_each_member's_sign": {"agree": 2, "disagree": 0}, "on_each_pair's_order": {"agree": 1, "disagree": 0}}, "all methods": {"on_each_member's_sign": {"agree": 2, "disagree": 0}, "on_each_pair's_order": {"agree": 1, "disagree": 0}}, "HSE06-D3(BJ) against r²SCAN+rVV10": {"on_each_member's_sign": {"agree": 2, "disagree": 0}, "on_each_pair's_order": {"agree": 1, "disagree": 0}, "mean_difference": 0.02, "mean_absolute_difference_as_percent_of_the_mean_size": 3.3, "mean_absolute_difference_in_changes_between_members_as_percent_of_their_mean_size": 32.0}, "rev-vdW-DF2 against r²SCAN+rVV10": {"on_each_member's_sign": {"agree": 2, "disagree": 0}, "on_each_pair's_order": {"agree": 1, "disagree": 0}, "mean_difference": 0.095, "mean_absolute_difference_as_percent_of_the_mean_size": 7.8, "mean_absolute_difference_in_changes_between_members_as_percent_of_their_mean_size": 20.0}, "CCSD(T) on a cluster against r²SCAN+rVV10": {"on_each_member's_sign": {"agree": 2, "disagree": 0}, "on_each_pair's_order": {"agree": 1, "disagree": 0}, "mean_difference": 0.065, "mean_absolute_difference_as_percent_of_the_mean_size": 5.3, "mean_absolute_difference_in_changes_between_members_as_percent_of_their_mean_size": 20.0}, "RPBE against r²SCAN+rVV10": {"on_each_member's_sign": {"agree": 2, "disagree": 0}, "on_each_pair's_order": {"agree": 1, "disagree": 0}, "mean_difference": 0.405, "mean_absolute_difference_as_percent_of_the_mean_size": 33.3, "mean_absolute_difference_in_changes_between_members_as_percent_of_their_mean_size": 28.0}, "ωB97M-V on a cluster against r²SCAN+rVV10": {"on_each_member's_sign": {"agree": 2, "disagree": 0}, "on_each_pair's_order": {"agree": 1, "disagree": 0}, "mean_difference": 0.06, "mean_absolute_difference_as_percent_of_the_mean_size": 4.9, "mean_absolute_difference_in_changes_between_members_as_percent_of_their_mean_size": 8.0}}}, {"quantity": "the reaction energy, in eV", "methods_and_checks": ["Plane-wave PAW DFT on slabs in VASP 6.6.1, with no zero-point terms. A learned potential proposed the structures, r²SCAN+rVV10 converged them, and any other method is a single point on those. This sort of step missed our check against measurements. Against 4 measured apparent activation energies, of silanes with silica's OH and of water with Al–CH₃, with zero-point terms added, r²SCAN+rVV10 was off by 0.27 eV on average (31% of their mean size), and too low in 2. On the same structures the error was 0.26 eV (30%) in HSE06-D3(BJ), 0.28 eV (33%) in rev-vdW-DF2, 0.48 eV (56%) in RPBE. Of 5 differences over 0.3 eV between those cases, r²SCAN+rVV10 had the right sign in 3, and was off by 0.45 eV (55%) on average. One reference was measured in supercritical CO₂, and one is our slope through two measured rates. No barrier of a metal precursor, or on a nitride, was checked. As a rough test of energies, one molecule's ligand exchanges in r²SCAN+rVV10 released this share of a whole cycle's measured heat, which includes the film's condensation: 72% for Al₂O₃. These checks, and any counts of repeated searches, are from calculations in our DFT code, another code. On our DFT code's structures for 81 cases, VASP's barriers and energies differed from that code's by a mean 0.016 eV in r²SCAN+rVV10 (1.4% of their mean size), by 0.009 eV or less in HSE06-D3(BJ) and RPBE (under 1%), and by 0.031 eV in rev-vdW-DF2 (3%). In the 38 quickest of 64 cases that were repeated whole, r²SCAN+rVV10's values differed by a median 0.013 eV (1%). But three of those searches ended with another path or site, and had values up to fourfold, or 1.5 eV, apart. RPBE has no dispersion term, so can put a state that dispersion binds, as it does a large adsorbed molecule, far too high. The methods' agreement is therefore also counted without it. A value “on a cluster” is a hybrid's on the slab, corrected to the named method on a cluster that is cut from it, and so isn't independent of that hybrid's."], "members": [{"member": "H₂O", "r²SCAN+rVV10": 0.38, "CCSD(T) on a cluster": 0.31, "HSE06-D3(BJ)": 0.36, "rev-vdW-DF2": 0.33, "RPBE": 0.18, "ωB97M-V on a cluster": 0.41}, {"member": "NH₃", "note": "Its own record lists a doubt.", "r²SCAN+rVV10": 0.45, "HSE06-D3(BJ)": 0.42, "rev-vdW-DF2": 0.4, "RPBE": 0.32}], "agreement": {"margin": 0.03, "all methods but CCSD(T) on a cluster and RPBE and ωB97M-V on a cluster": {"on_each_member's_sign": {"agree": 2, "disagree": 0}, "on_each_pair's_order": {"agree": 1, "disagree": 0}}, "all methods": {"on_each_member's_sign": {"agree": 2, "disagree": 0}, "on_each_pair's_order": {"agree": 1, "disagree": 0}}, "HSE06-D3(BJ) against r²SCAN+rVV10": {"on_each_member's_sign": {"agree": 2, "disagree": 0}, "on_each_pair's_order": {"agree": 1, "disagree": 0}, "mean_difference": -0.025, "mean_absolute_difference_as_percent_of_the_mean_size": 6.0, "mean_absolute_difference_in_changes_between_members_as_percent_of_their_mean_size": 14.3}, "rev-vdW-DF2 against r²SCAN+rVV10": {"on_each_member's_sign": {"agree": 2, "disagree": 0}, "on_each_pair's_order": {"agree": 1, "disagree": 0}, "mean_difference": -0.05, "mean_absolute_difference_as_percent_of_the_mean_size": 12.0, "mean_absolute_difference_in_changes_between_members_as_percent_of_their_mean_size": 0.0}, "RPBE against r²SCAN+rVV10": {"on_each_member's_sign": {"agree": 2, "disagree": 0}, "on_each_pair's_order": {"agree": 1, "disagree": 0}, "mean_difference": -0.165, "mean_absolute_difference_as_percent_of_the_mean_size": 39.8, "mean_absolute_difference_in_changes_between_members_as_percent_of_their_mean_size": 100.0}}}]}